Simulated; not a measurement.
{"formula": "C12H16Cl2CuN8", "space_group": "C2/c", "property": "relaxed structure and formation energy", "method": {"name": "r²SCAN+rVV10", "program": "dft", "known_error": "On molecular and organic crystals with hydrogen in our tests, none with a Hubbard U, it put 14 formation energies 0.1 eV per atom below their measured enthalpies, and made volumes 5% too small, on average. Its competing phases and elements may have used any of our builds. Put on one zero, their energies agreed within 0.13 meV per atom in nine of ten, but about one magnetic run in fifty ended in another state."}, "notes": ["The hull is built from a list of measured and predicted phases of these elements, in the same method. Most of those were relaxed by a learned potential and then loosely by DFT, which in a few left the potential's cell as it was.", "In our tests the cohesive energies of 22 transition metals missed by 0.4 eV per atom on average, and a compound carries its elements' errors in proportion.", "The formation energy leaves out zero-point energy, which matters with so much hydrogen, and in our tests those of compounds rich in N–H bonds lay 0.06 to 0.19 eV per atom below their measured enthalpies.", "The cohesive energy is relative to free atoms, and not to free molecules.", "An organic compound can lie far above the hull and still keep, since its bonds change only over high barriers.", "The groups are judged by their atoms' distances, and leave out bonds to metals.", "A label such as C1 counts that element's sites, in the structure's order.", "The formation energy is relative to fcc Cu, graphite, N₂ molecules, H₂ molecules and Cl₂ molecules.", "Our list of phases has no other structure of this formula, so none was compared.", "Without a U, the gap in r²SCAN+rVV10 of a compound with moments on an open d shell can be several times too narrow.", "r²SCAN+rVV10 can choose the wrong magnetic order, or give one to a crystal that really has none."], "caution": "Some of these results are doubtful; see the notes after them.", "structure": {"cell": {"a": 13.694, "b": 9.431, "c": 13.807, "beta": 118.3}, "sites": [["Cu", "4c", 0.25, 0.25, 0], ["C", "8f", 0.0322, 0.0076, 0.1395], ["C", "8f", 0.0209, 0.124, 0.8838], ["C", "8f", 0.0524, 0.1064, 0.4029], ["C", "8f", 0.1809, 0.3131, 0.1749], ["C", "8f", 0.2116, 0.2785, 0.2843], ["C", "8f", 0.2042, 0.3202, 0.6857], ["N", "8f", 0.1303, 0.1067, 0.9364], ["N", "8f", 0.1484, 0.0336, 0.4477], ["N", "8f", 0.1882, 0.34, 0.7737], ["N", "8f", 0.2428, 0.2408, 0.1411], ["H", "8f", -0.0118, 0.23, 0.8668], ["H", "8f", 0.0515, 0.221, 0.4041], ["H", "8f", 0.1201, 0.0272, 0.1814], ["H", "8f", 0.1169, 0.3835, 0.1187], ["H", "8f", 0.1752, 0.32, 0.3326], ["H", "8f", 0.1338, 0.4041, 0.7846], ["H", "8f", 0.155, 0.3767, 0.6096], ["H", "8f", 0.2294, 0.065, 0.4888], ["Cl", "8f", 0.0946, 0.4855, 0.9182]], "relaxed_in": "r²SCAN+rVV10", "before_relaxation": {"source": "a measured one from the Crystallography Open Database", "space_group": "C2/c", "cell": {"a": 13.674, "b": 9.172, "c": 14.75, "beta": 116.85}, "sites": [["Cu", "4c", 0.25, 0.25, 0], ["C", "8f", 0.0108, 0.035, 0.1268], ["C", "8f", 0.0397, 0.0955, 0.9001], ["C", "8f", 0.0677, 0.1377, 0.4142], ["C", "8f", 0.1635, 0.3452, 0.1457], ["C", "8f", 0.1779, 0.3358, 0.2406], ["C", "8f", 0.2331, 0.2514, 0.7079], ["N", "8f", 0.1476, 0.0796, 0.9574], ["N", "8f", 0.165, 0.062, 0.466], ["N", "8f", 0.1963, 0.2899, 0.7783], ["N", "8f", 0.24, 0.2681, 0.1324], ["H", "8f", 0.0041, 0.185, 0.8812], ["H", "8f", 0.0584, 0.2384, 0.4088], ["H", "8f", 0.0855, 0.0511, 0.1661], ["H", "8f", 0.1077, 0.3981, 0.0948], ["H", "8f", 0.1354, 0.3804, 0.2671], ["H", "8f", 0.1401, 0.3438, 0.7655], ["H", "8f", 0.2035, 0.2792, 0.6401], ["H", "8f", 0.2282, 0.1021, 0.4992], ["Cl", "8f", 0.0645, 0.4358, 0.9105]]}}, "values": {"formation_energy_eV_per_atom": -0.077, "energy_above_hull_meV_per_atom": 251, "cohesive_energy_eV_per_atom": 4.56, "band_gap_eV": 2.05, "gap_is_direct": false, "least_direct_gap_eV": 2.08, "density_g_per_cm3": 1.72, "volume_Å3_per_atom": 10.06, "magnetic_order": "ferromagnetic", "kind_of_order_is_decided_in_this_method": false, "net_moment_μB_per_formula_unit": 1.0, "covalent_groups_of_non_metals_per_formula_unit": {"C3H4N2": 4}, "dimensions_of_bonding": 0, "is_polar": false, "nearest_neighbours_Å": {"N–H": 1.02, "C–H": 1.07, "C–N": 1.33, "Cu–N": 1.98, "H–Cl": 2.25}, "neighbours": {"Cu": "4 N (2 at 1.98 and 2 at 2.00 Å) and 2 Cl at 2.91 Å [CuN₄Cl₂ octahedron, uneven bonds; 4 more N at 2.94 to 2.95 Å]", "C1 and C5": "1 H at 1.08 Å and 2 C at 1.38 to 1.40 Å (C–C–C 105°)", "C2, C3, C4 and C6": "1 H at 1.07 to 1.08 Å, 1 N at 1.33 to 1.35 Å and 1 C at 1.38 to 1.40 Å (N–C–C 107 to 110°)", "N1 and N4": "1 C at 1.33 Å, 1 N at 1.34 Å (C–N–N 106 to 107°) and 1 Cu at 1.98 to 2.00 Å", "N2 and N3": "1 H at 1.02 Å, 1 N at 1.34 Å and 1 C at 1.35 Å (N–N–C 111°)", "H1, H2, H3, H4, H5 and H7": "1 C at 1.07 to 1.08 Å", "H6 and H8": "1 N at 1.02 Å, facing 1 Cl at 2.25 to 2.28 Å (N–H···Cl 142 to 144°)", "Cl": "2 H at 2.25 and 2.28 Å (bonded to other atoms) and 1 Cu at 2.91 Å"}, "shortest_distances_of_other_pairs_Å": {"Cu–C": 3.01}, "lowest_mixture_of_other_formulas": [{"formula": "C3H6N6", "space_group": "P2_1/c", "share_of_atoms": 0.321, "formation_energy_eV_per_atom": -0.23}, {"formula": "NH4Cl", "space_group": "P-43m", "share_of_atoms": 0.308, "formation_energy_eV_per_atom": -0.706, "structure_is_from": "the Materials Project"}, {"formula": "C", "share_of_atoms": 0.244}, {"formula": "NH3", "space_group": "P2_13", "share_of_atoms": 0.103, "formation_energy_eV_per_atom": -0.365, "structure_is_from": "the Materials Project"}, {"formula": "Cu", "share_of_atoms": 0.026}], "energy_above_that_mixture_meV_per_atom": 251}, "measured": ["The calculation began from the structure of COD 2211381 (Han et al., Acta Crystallographica E, 2006, doi:10.1107/S160053680604712X)."], "notes_on_the_results": {"notes": ["DFT reaches this structure both by itself and after a learned potential has taken the relaxation's first steps. No distortion of lower symmetry was looked for, except any that an order of spins or orbitals brings, so the crystal may be unstable against one.", "The crystal's relaxation moved far from the starting structure.", "Its cell's c ends 6% shorter than in the measured structure from which it began. The calculation leaves out thermal and zero-point expansion.", "The strongest bonds, judged by their lengths, form separate CuC₁₂N₈H₁₆Cl₂ groups, and the shortest contact between those is H–H at 2.34 Å. Between atoms other than H it is C–C at 3.32 Å.", "The magnetic order is undecided, since the lowest states are too close to rank with confidence. The spins lie 7.1 Å or more apart and hardly couple, so they would be paramagnetic at all but the lowest temperatures.", "The band gap runs from the top of the valence bands at the zone-boundary point k = (1, 0, 0) in the majority spin to the bottom of the conduction bands at the zone-boundary point k = (0.5, 0.5, 0) in the other. The least direct gap within one spin lies at the zone-boundary point k = (1, 0, 0). Here k is in the reciprocal axes of the conventional cell."]}, "run_times": {"relaxation_and_ground_state": ["The learned potential PET-MAD, first guess at the structure, which DFT may not use (78 atoms): 65 s on 4 vCPUs (AMD EPYC).", "r²SCAN+rVV10 single point, 18 runs: from 7 s (78 atoms, 15 k-points, spin-polarised, light settings) to 83 s (156 atoms, 24 k-points, spin-polarised, light settings) on 16 vCPUs, summing to 8.1 min.", "r²SCAN+rVV10 relaxation, 7 runs (spin-polarised): from 9 s (78 atoms, 15 k-points, 2 steps) to 1.8 min (156 atoms, 9 k-points, 15 steps) on 16 vCPUs, summing to 6.3 min.", "r²SCAN+rVV10 single point with band energies, 2 runs (78 atoms, 63 k-points, spin-polarised): 79 s (bands at 43 k-points) and 81 s (bands at 61 k-points) on 16 vCPUs (Intel Xeon).", "Together these used 4.6 vCPU-hours."]}}